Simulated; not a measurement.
{"formula": "RbSrGeCl5", "space_group": "C2/c", "property": "relaxed structure and formation energy", "method": {"name": "r²SCAN+rVV10", "program": "dft"}, "notes": ["A learned potential took the relaxation's first steps, and DFT finished it. No distortion of lower symmetry was looked for, except any that an order of spins or orbitals brings, so the crystal may be unstable against one.", "The hull is built from a list of measured and predicted phases of these elements, in the same method. Most of those were relaxed by a learned potential and then loosely by DFT, which in a few left the potential's cell as it was.", "A label such as Cl1 counts that element's sites, in the structure's order.", "Our list of phases has no other structure of this formula, so none was compared.", "The gap of a halide in r²SCAN+rVV10 is typically 25 to 35% too narrow, by our tests."], "structure": {"cell": {"a": 10.2, "b": 11.213, "c": 9.824, "beta": 113.34}, "sites": [["Rb", "4e", 0, 0.0861, 0.25], ["Sr", "4c", 0.25, 0.25, 0], ["Ge", "4e", 0, 0.4906, 0.25], ["Cl", "4e", 0, 0.8004, 0.25], ["Cl", "8f", 0.0214, 0.3436, 0.0854], ["Cl", "8f", 0.2191, 0.0107, 0.0922]], "relaxed_in": "r²SCAN+rVV10", "before_relaxation": {"source": "a calculated one from the Alexandria database", "space_group": "C2/c", "cell": {"a": 10.246, "b": 11.549, "c": 10.547, "beta": 114.28}, "sites": [["Rb", "4e", 0, 0.0737, 0.25], ["Sr", "4c", 0.25, 0.25, 0], ["Ge", "4e", 0, 0.4783, 0.25], ["Cl", "4e", 0, 0.7858, 0.25], ["Cl", "8f", 0.0331, 0.3338, 0.101], ["Cl", "8f", 0.22, 0.016, 0.0849]]}}, "values": {"formation_energy_eV_per_atom": -1.971, "energy_above_hull_meV_per_atom": 107, "cohesive_energy_eV_per_atom": 3.65, "band_gap_eV": 4.2, "gap_is_direct": false, "least_direct_gap_eV": 4.23, "density_g_per_cm3": 2.72, "volume_Å3_per_atom": 32.24, "magnetic_order": "none", "dimensions_of_bonding": 3, "is_polar": false, "nearest_neighbours_Å": {"Ge–Cl": 2.38, "Sr–Cl": 2.81, "Rb–Cl": 3.2}, "neighbours": {"Rb": "7 Cl at 3.20 to 3.39 Å", "Sr": "6 Cl (2 at 2.81, 2 at 2.89 and 2 at 2.97 Å) [SrCl₆ octahedron, angles 77 to 103°]", "Ge": "4 Cl (2 at 2.38 and 2 at 2.67 Å, the nearest two 92° apart) [GeCl₄, with angles of 92, 95 and 170°]", "Cl1": "2 Sr at 2.81 Å (157° apart) and 1 Rb at 3.20 Å", "Cl2": "1 Ge at 2.38 Å, 1 Sr at 2.97 Å and 1 Rb at 3.36 Å", "Cl3": "1 Ge at 2.67 Å, 1 Sr at 2.89 Å and 2 Rb at 3.30 and 3.39 Å"}, "lowest_mixture_of_other_formulas": [{"formula": "RbGeCl3", "space_group": "P2_1/m", "share_of_atoms": 0.625, "formation_energy_eV_per_atom": -1.565, "structure_is_from": "the Materials Project"}, {"formula": "SrCl2", "space_group": "Pnma", "share_of_atoms": 0.375, "formation_energy_eV_per_atom": -2.932, "structure_is_by_analogy": true}], "energy_above_that_mixture_meV_per_atom": 107}, "notes_on_the_results": {"notes": ["Through its 6 Cl, Sr shares corners with 2 Sr (Sr–Cl–Sr 157°) and 4 Ge. Through its 4 Cl, Ge shares corners with 4 Sr. That count leaves out Rb.", "The formation energy is relative to bcc Rb, fcc Sr (ferromagnetic in r²SCAN+rVV10, unlike the real metal; the moments lower that metal by about 8 meV per Sr atom), diamond Ge and Cl₂ molecules.", "The SrCl₂ in the mixture lies 9 meV per atom below a measured form, which is in space group Fm-3m (COD 1541509).", "No moments survive from a start with parallel spins.", "The band gap is indirect, from a point near k = (0.3, 0.33, −0.55) to the zone-boundary point k = (0.5, 0.5, −0.5). At their nearest, the two edges' k-points lie 0.18 Å⁻¹ apart. The least direct gap lies at a point near k = (0.36, 0.45, −0.53). Here k is in the reciprocal axes of the conventional cell."], "on_the_method": {"known_error": "On compounds with a large volume per atom in our tests, it missed measured formation enthalpies by 0.06 eV per atom and volumes by 1.7% on average. Its competing phases and elements may have used any of our builds. Put on one zero, their energies agreed within 0.13 meV per atom in nine of ten, but about one magnetic run in fifty ended in another state."}}, "run_times": {"relaxation_and_ground_state": ["The learned potential PET-MAD, first guess at the structure, which DFT may not use (16 atoms): 11 s on 4 vCPUs (Intel Xeon).", "r²SCAN+rVV10 single point (16 atoms, 18 k-points, spin-polarised): 27 s on 4 vCPUs (Intel Xeon).", "r²SCAN+rVV10 single point (16 atoms, 96 k-points): 12 s on 16 vCPUs (Intel Xeon).", "r²SCAN+rVV10 relaxation (16 atoms, 18 k-points, 7 steps): 15 s on 16 vCPUs (Intel Xeon).", "r²SCAN+rVV10 single point with band energies, 3 runs (16 atoms, 18 k-points): from 10 s (bands at 75 k-points) to 20 s (bands at 57 k-points) on 16 vCPUs, summing to 45 s.", "Together these used 22 vCPU-minutes."]}}